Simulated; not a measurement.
{"material": "amorphous SiO₂/largely crystalline HfO₂ with an oxide layer of 75% Zr and 25% Nd", "family": "dipole layers between amorphous silica and largely crystalline hafnia", "design": {"dopant": "Zr", "codopant": "Nd", "share": 25}, "added_cations_1e14_per_cm2": {"Nd": 1.81, "Zr": 5.44}, "method": "Learned potentials made this structure. NEP89 quenched the two films, and PET-MAD relaxed them, and then, with every mass set to 25 u, melted the middle of the stack at 5000 K, held it at 3200 K for 4.5 ps, cooled it to 1400 K in 9 ps and then to 100 K, and relaxed it. r²SCAN in our DFT code at 500 eV (PAW, Γ point, dipole correction) then relaxed it for up to 12 steps, towards 0.12 eV/Å. Atoms tagged 0 stayed where the potentials put them, and those tagged 2 moved as one body. The undoped stacks' and crystalline oxides' values were calculated beforehand in our DFT code, with the same PAW files. A threshold shift is the vacuum step of a blank, which is the same stack with a layer of HfO₂, less this stack's. The learned potential is poor for open 4f shells, so it melted La in place of Nd, and only the DFT relaxation tells the two apart. There Nd is trivalent, with its 4f electrons held in the core, so their levels are left out of the gap.", "check_against_measurements": "This method missed its check: for six elements, differences between mean shifts were 0.32 V off, where 0.25 was allowed and predicting no change gives 0.44. That supports a large change's direction, and not its size. The other quantities are unchecked. No measured shift was compared for Nd. No measured shift was compared for Zr.", "limits": "There is no silicon channel, gate metal or fixed charge, and the layer was put at the interface by hand. The potentials have no explicit long-range electrostatics. PET-MAD's energies favour large dipoles more than r²SCAN's do, so it probably exaggerates differences between layers. The slab's free faces can set its gap. The melt's height is fixed by an assumed volume for each oxide, which the added thickness mostly repeats.", "note": "This is one small glass. Its step scatters from glass to glass by 0.6 to 1.2 V, depending on the layer, so only the mean of many is a prediction. A state's shares are as our DFT code divides it among the atoms, and another division would give other shares.", "caution": "Some of these results are doubtful; see the notes after them.", "zero_of_the_shifts": "The blank only adds HfO₂ to HfO₂, which should shift nothing, yet its vacuum step lies 0.26 ± 0.05 V from that of the stack with no layer, for an unknown cause. So the zero of these shifts is unsure by about that much, and those from the blank were mostly more negative than the measured ones. This layer's mean shift is negative from the blank and positive from the stack with no layer, so the calculation doesn't show which way it moves a threshold.", "threshold_shift_of_all_cells_V": {"mean": -0.208, "standard_error": 0.073, "cells": 128, "mean_from_the_stack_with_no_layer": 0.056}, "r2SCAN": {"vacuum_step_hafnia_less_silica_eV": -2.071, "slab_gap_eV": 3.904, "highest_filled_state_shares": {"O": 0.96, "Si": 0.02, "Hf": 0.0, "Zr": 0.01, "Nd": 0.01}, "lowest_empty_state_shares": {"O": 0.38, "Si": 0.0, "Hf": 0.57, "Zr": 0.05, "Nd": 0.0}, "threshold_shift_V": 0.427, "largest_force_left_eV_per_angstrom": 0.805, "dopants": {"Nd": {"effective_coordination_number": 4.98, "oxygen_bond_angstrom": 2.325, "share_of_its_oxygens_on_Si": 0.55, "share_of_its_oxygens_on_Hf": 0.18}, "Zr": {"effective_coordination_number": 4.96, "oxygen_bond_angstrom": 2.085, "share_of_its_oxygens_on_Si": 0.33, "share_of_its_oxygens_on_Hf": 0.5}}, "Si_O_Si_bridges": 43, "oxygens_on_one_Si": 10, "O_O_bonds": 0}, "structure_from_the_learned_potentials": {"cell_angstrom": [10.5, 10.5, 29.0], "elements": "O Si Si O O Si Si O O Si O O Si O O O O O Si O O O O O O O O O Si O O Si O O O Si Si O O O Si O O O Si O O Si O O Si Si Si O Si O O O O Si O O Si Si Si O Si Si O O O O O O Hf O Hf Hf O O O O Hf Hf O Hf O O O O O O Hf Hf O O Hf Hf O O Hf O O Hf Hf O O O O Hf Hf O O Hf O O Hf O O O O O Hf O O Hf O Hf O Hf O O O O Hf O O O Hf O O O O Hf O O O O O Zr O Nd O O O Zr O O O Nd Zr O Zr O Zr Zr O", "tags": "01110100000101101000111101010101000000001111011110100011100101011101100111221122212122111222121122112212222111121121112212121211122222121122112111111111111111111111111", "positions_angstrom": [[0.079, 10.281, 7.566], [7.829, 2.708, 11.167], [7.239, 5.508, 10.725], [0.924, 3.702, 9.72], [1.404, 2.57, 7.362], [7.159, 3.32, 8.976], [5.028, 10.358, 6.93], [2.867, 2.865, 5.252], [10.083, 4.404, 7.585], [9.795, 4.608, 5.974], [2.537, 8.238, 8.334], [8.601, 2.878, 9.664], [1.362, 2.436, 5.74], [9.234, 8.98, 11.545], [4.256, 10.092, 11.035], [9.0, 10.304, 5.406], [8.09, 6.906, 10.613], [5.268, 10.115, 8.509], [1.043, 3.939, 8.162], [8.203, 4.44, 5.623], [8.703, 9.064, 8.989], [5.823, 5.96, 11.389], [0.577, 0.082, 12.378], [0.869, 9.155, 10.012], [4.459, 1.349, 6.626], [1.356, 6.968, 13.069], [0.972, 0.906, 5.35], [4.928, 7.85, 9.725], [0.024, 10.211, 5.928], [0.034, 3.373, 12.225], [4.045, 9.175, 6.397], [2.887, 3.815, 14.774], [6.815, 3.069, 7.406], [0.403, 8.743, 5.407], [2.076, 5.134, 7.767], [9.358, 0.05, 8.618], [3.682, 5.298, 7.989], [0.218, 3.483, 5.213], [10.279, 6.094, 5.524], [7.656, 1.917, 5.287], [4.565, 6.556, 10.587], [2.111, 4.796, 11.758], [7.832, 4.32, 11.665], [2.319, 2.208, 11.378], [0.621, 7.326, 6.147], [3.968, 5.439, 9.575], [7.008, 9.04, 17.497], [5.248, 9.434, 9.994], [6.749, 9.323, 10.656], [2.228, 7.192, 5.936], [1.916, 6.379, 11.663], [4.264, 2.882, 6.098], [7.805, 0.562, 6.152], [8.265, 0.832, 7.697], [10.444, 10.006, 11.055], [6.368, 2.588, 10.262], [7.008, 4.945, 9.209], [6.435, 10.212, 6.147], [4.238, 3.925, 7.355], [10.328, 3.748, 13.811], [4.31, 6.599, 7.235], [1.236, 6.716, 10.214], [3.308, 7.849, 6.945], [1.347, 3.442, 11.255], [1.131, 7.875, 9.043], [9.825, 0.642, 10.035], [7.058, 3.302, 5.835], [8.122, 8.528, 10.417], [3.473, 6.966, 11.758], [5.545, 3.432, 5.218], [0.199, 7.421, 7.731], [8.127, 1.635, 12.323], [9.68, 7.321, 20.125], [9.635, 1.997, 18.117], [4.211, 3.765, 22.261], [0.33, 3.768, 23.735], [5.879, 8.915, 19.524], [3.04, 7.318, 18.336], [5.627, 5.52, 21.778], [3.097, 5.515, 21.973], [2.771, 0.264, 23.784], [7.006, 7.236, 19.387], [6.875, 2.014, 23.361], [0.35, 5.727, 19.687], [8.348, 5.515, 21.973], [6.876, 9.013, 23.362], [3.08, 3.44, 16.369], [7.88, 9.154, 14.048], [2.069, 2.353, 18.833], [8.02, 7.263, 23.785], [5.58, 3.768, 23.733], [5.624, 2.018, 21.776], [3.269, 3.805, 18.298], [1.626, 9.012, 23.363], [2.534, 7.378, 16.264], [9.944, 3.773, 20.063], [1.626, 5.514, 23.364], [4.213, 7.265, 22.262], [2.691, 9.147, 14.305], [1.992, 5.29, 18.549], [1.626, 2.014, 23.361], [0.33, 0.268, 23.735], [2.784, 0.482, 16.52], [9.463, 3.765, 22.261], [9.462, 7.266, 22.262], [0.329, 7.269, 23.737], [0.375, 2.018, 21.778], [9.477, 9.194, 18.184], [9.627, 0.268, 20.167], [8.636, 7.352, 17.536], [5.891, 5.558, 19.578], [3.098, 9.014, 21.973], [9.697, 2.438, 14.542], [8.394, 3.725, 18.497], [8.021, 0.263, 23.784], [1.629, 0.19, 19.928], [8.263, 0.363, 17.895], [4.499, 3.807, 19.964], [2.771, 7.262, 23.786], [3.097, 2.016, 21.972], [7.467, 6.871, 15.931], [8.348, 9.015, 21.973], [3.094, 0.282, 18.536], [2.772, 3.764, 23.787], [5.78, 3.59, 15.738], [9.462, 0.266, 22.26], [4.469, 0.364, 20.124], [5.869, 1.969, 19.634], [7.101, 3.802, 20.019], [4.211, 0.265, 22.26], [5.579, 0.269, 23.734], [0.377, 5.519, 21.779], [8.348, 2.016, 21.971], [5.579, 7.268, 23.737], [0.375, 9.05, 19.66], [0.376, 9.018, 21.777], [4.297, 9.014, 18.264], [4.468, 7.146, 20.043], [6.876, 5.514, 23.363], [5.626, 9.018, 21.778], [4.521, 5.707, 17.804], [6.956, 5.054, 17.79], [8.022, 3.764, 23.786], [0.358, 1.838, 19.723], [7.998, 0.447, 15.918], [3.603, 2.455, 14.186], [5.15, 7.468, 15.065], [4.524, 1.897, 18.02], [10.099, 7.64, 16.229], [3.246, 7.225, 14.386], [5.33, 0.165, 15.152], [9.53, 7.314, 14.037], [1.762, 9.102, 18.039], [1.659, 7.372, 19.803], [6.939, 0.168, 19.541], [1.538, 9.393, 15.945], [1.348, 3.968, 14.43], [0.02, 10.112, 14.967], [9.507, 5.097, 14.055], [2.965, 0.519, 12.583], [6.545, 9.089, 15.461], [9.494, 5.528, 18.169], [5.798, 5.522, 16.102], [3.746, 5.198, 14.629], [9.008, 0.645, 14.091], [4.661, 1.865, 15.874], [7.139, 2.17, 18.034]]}, "structure_after_r2SCAN": {"cell_angstrom": [10.5, 10.5, 29.0], "elements": "O Si Si O O Si Si O O Si O O Si O O O O O Si O O O O O O O O O Si O O Si O O O Si Si O O O Si O O O Si O O Si O O Si Si Si O Si O O O O Si O O Si Si Si O Si Si O O O O O O Hf O Hf Hf O O O O Hf Hf O Hf O O O O O O Hf Hf O O Hf Hf O O Hf O O Hf Hf O O O O Hf Hf O O Hf O O Hf O O O O O Hf O O Hf O Hf O Hf O O O O Hf O O O Hf O O O O Hf O O O O O Zr O Nd O O O Zr O O O Nd Zr O Zr O Zr Zr O", "tags": "01110100000101101000111101010101000000001111011110100011100101011101100111221122212122111222121122112212222111121121112212121211122222121122112111111111111111111111111", "positions_angstrom": [[0.079, 10.281, 7.566], [7.786, 2.806, 11.078], [7.187, 5.547, 10.682], [0.913, 3.659, 9.695], [1.404, 2.57, 7.362], [7.126, 3.393, 8.934], [5.028, 10.358, 6.93], [2.867, 2.865, 5.252], [10.083, 4.404, 7.585], [9.795, 4.608, 5.974], [2.537, 8.238, 8.334], [8.573, 2.967, 9.605], [1.362, 2.436, 5.74], [9.282, 8.875, 11.407], [4.328, 10.064, 11.059], [9.0, 10.304, 5.406], [8.085, 6.902, 10.569], [5.268, 10.115, 8.509], [1.043, 3.939, 8.162], [8.203, 4.44, 5.623], [8.712, 9.049, 8.908], [5.803, 6.022, 11.394], [0.237, 0.108, 12.562], [0.937, 9.184, 10.091], [4.459, 1.349, 6.626], [1.293, 7.004, 12.861], [0.972, 0.906, 5.35], [4.973, 7.849, 9.669], [0.024, 10.211, 5.928], [-0.066, 3.397, 12.128], [4.045, 9.175, 6.397], [2.952, 4.077, 14.284], [6.815, 3.069, 7.406], [0.403, 8.743, 5.407], [2.076, 5.134, 7.767], [9.358, 0.05, 8.618], [3.682, 5.298, 7.989], [0.218, 3.483, 5.213], [10.279, 6.094, 5.524], [7.656, 1.917, 5.287], [4.564, 6.576, 10.531], [2.111, 4.73, 11.68], [7.78, 4.38, 11.63], [2.075, 2.02, 11.391], [0.621, 7.326, 6.147], [3.986, 5.42, 9.567], [7.235, 9.342, 16.808], [5.278, 9.427, 9.974], [6.789, 9.322, 10.617], [2.228, 7.192, 5.936], [1.881, 6.32, 11.535], [4.264, 2.882, 6.098], [7.805, 0.562, 6.152], [8.265, 0.832, 7.697], [10.426, 10.027, 11.08], [6.33, 2.671, 10.205], [6.937, 5.015, 9.162], [6.435, 10.212, 6.147], [4.238, 3.925, 7.355], [10.292, 3.952, 13.672], [4.31, 6.599, 7.235], [1.169, 6.672, 10.117], [3.308, 7.849, 6.945], [1.288, 3.375, 11.216], [1.124, 7.907, 9.035], [9.812, 0.635, 10.042], [7.058, 3.302, 5.835], [8.127, 8.504, 10.312], [3.407, 6.991, 11.608], [5.545, 3.432, 5.218], [0.199, 7.421, 7.731], [8.098, 1.709, 12.169], [9.957, 7.7, 19.522], [9.907, 2.385, 17.492], [4.53, 4.158, 21.609], [0.648, 4.16, 23.084], [6.163, 9.321, 18.844], [3.317, 7.671, 17.788], [5.945, 5.912, 21.126], [3.416, 5.907, 21.321], [3.09, 0.656, 23.132], [7.317, 7.621, 18.701], [7.193, 2.406, 22.71], [0.624, 6.112, 19.044], [8.667, 5.908, 21.321], [7.194, 9.406, 22.71], [3.43, 3.702, 15.814], [8.135, 9.526, 13.695], [2.393, 2.732, 18.24], [8.339, 7.656, 23.133], [5.899, 4.16, 23.081], [5.942, 2.41, 21.124], [3.576, 4.178, 17.713], [1.945, 9.405, 22.711], [2.684, 7.602, 15.854], [10.243, 4.173, 19.401], [1.944, 5.906, 22.712], [4.531, 7.658, 21.61], [2.357, 9.342, 13.822], [2.303, 5.632, 18.012], [1.944, 2.407, 22.709], [0.648, 0.66, 23.083], [2.926, 0.776, 15.914], [9.781, 4.157, 21.609], [9.78, 7.659, 21.61], [0.648, 7.662, 23.086], [0.694, 2.411, 21.126], [9.667, 9.533, 17.597], [9.94, 0.659, 19.548], [8.794, 7.756, 16.911], [6.214, 5.937, 18.924], [3.417, 9.406, 21.321], [9.492, 2.817, 14.457], [8.715, 4.131, 17.814], [8.34, 0.656, 23.132], [1.908, 0.568, 19.251], [8.552, 0.79, 17.104], [4.839, 4.152, 19.33], [3.089, 7.654, 23.134], [3.416, 2.409, 21.32], [7.713, 7.233, 15.233], [8.666, 9.408, 21.321], [3.366, 0.648, 17.837], [3.09, 4.156, 23.135], [6.046, 4.004, 14.999], [9.78, 0.658, 21.608], [4.811, 0.724, 19.465], [6.188, 2.33, 18.97], [7.442, 4.239, 19.35], [4.529, 0.658, 21.608], [5.898, 0.662, 23.082], [0.695, 5.912, 21.127], [8.666, 2.408, 21.32], [5.898, 7.661, 23.085], [0.615, 9.433, 19.045], [0.694, 9.411, 21.125], [4.58, 9.377, 17.595], [4.801, 7.544, 19.42], [7.195, 5.906, 22.711], [5.945, 9.41, 21.126], [4.821, 6.05, 17.213], [7.253, 5.458, 17.103], [8.34, 4.156, 23.134], [0.656, 2.219, 19.068], [7.61, 0.944, 15.319], [3.776, 2.804, 13.627], [5.239, 7.781, 14.532], [4.866, 2.212, 17.344], [10.323, 8.121, 15.552], [3.255, 7.503, 13.996], [5.22, 0.47, 14.257], [9.546, 7.504, 13.5], [2.012, 9.412, 17.486], [1.925, 7.735, 19.231], [7.278, 0.544, 18.777], [1.378, 9.729, 15.55], [1.363, 4.02, 14.225], [-0.146, 10.968, 15.48], [9.562, 5.345, 13.79], [3.289, 0.654, 12.656], [6.58, 9.527, 14.841], [9.785, 5.983, 17.504], [6.067, 5.915, 15.459], [3.681, 5.506, 14.064], [9.178, 0.96, 13.774], [5.042, 2.271, 15.218], [7.441, 2.607, 17.396]]}, "notes_on_the_results": {"known_limit": "Where our DFT code holds a lanthanide's 4f shell in the core, it uses pslibrary's PAW files with an added f projector. That projector was set by agreement with VASP, so a repeat in VASP isn't wholly independent. "}, "run_times": ["melt and quench of 2 cells with the learned potential PET-MAD, 64 runs (167 atoms): 2,151 to 5,577 s each on 4 vCPUs (AMD EPYC, Intel Xeon).", "r²SCAN relaxation in our DFT code, 128 runs (167 atoms): 138 to 775 s each on 16 vCPUs (AMD EPYC, Intel Xeon).", "HSE06 single point in our DFT code, 4 runs (167 atoms): 468 to 963 s each on 16 vCPUs (AMD EPYC, Intel Xeon)."]}